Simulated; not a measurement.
{"formula": "Ni(NH3)4(SCN)2", "space_group": "C2/m", "property": "Bader charges", "method": {"name": "r²SCAN+rVV10, with Bader's analysis of the density", "program": "our DFT code", "known_error": "In our tests on over 100 crystals, our DFT code's and VASP's mean charges of an element differed by 0.01 e in the median, and by about 0.3 e at most, in perchlorates, where our DFT code's match a calculation with all the electrons."}, "notes": ["Sites are numbered by element in the order of the structure's list, and are given only where an element's atoms differ by 0.05 e or more.", "A Bader charge is not an oxidation state: in a salt it's usually smaller, and in an alloy it also counts how the atoms share the space.", "Our own script averages the atoms' charges, and gives any maximum of the density on a bond between two like atoms of a non-metal or metalloid to those atoms.", "The remaining notes are on the crystal's structure and ground state.", "Without a U, the gap in r²SCAN+rVV10 of a compound with moments on an open d shell can be several times too narrow.", "r²SCAN+rVV10 can choose the wrong magnetic order, or give one to a crystal that really has none."], "caution": "The crystal's structure or ground state is in some doubt; see the notes after the results.", "structure": {"cell": {"a": 11.022, "b": 7.87, "c": 5.663, "beta": 102.15}, "sites": [["Ni", "2a", 0, 0, 0], ["C", "4i", 0.2361, 0, 0.4422], ["N", "4i", 0.1466, 0, 0.288], ["N", "8j", 0.09, 0.1952, 0.8451], ["H", "8j", 0.0304, 0.2627, 0.7175], ["H", "8j", 0.1276, 0.279, 0.9776], ["H", "8j", 0.1606, 0.155, 0.7685], ["S", "4i", 0.3577, 0, 0.6645]], "relaxed_in": "r²SCAN+rVV10", "starting_structure": "a measured one from the Crystallography Open Database"}, "values": {"mean_charges_e": {"Ni": 1.28, "C": 0.53, "N": -1.22, "H": 0.4, "S": 0.08}, "charges_of_unlike_sites_e": {"N1": -1.4, "N2": -1.13}, "mean_basin_volumes_Å3": {"Ni": 9.0, "C": 11.1, "N": 16.8, "H": 3.9, "S": 30.8}}, "ground_state": {"method": "r²SCAN+rVV10", "program": "our DFT code", "energy_above_hull_meV_per_atom": 48, "magnetic_order": "ferromagnetic", "kind_of_order_is_decided_in_this_method": false}, "notes_on_the_results": {"notes": ["The remaining notes are on the crystal's structure and ground state.", "The magnetic order is undecided, since the lowest states are too close to rank with confidence.", "The gap depends on the order: in r²SCAN+rVV10 and on the same k-points, another state, with opposed spins and no net moment, has a gap that is 0.07 eV wider."]}, "run_times": {"this_property": ["Our DFT code, r²SCAN+rVV10 single point with Bader charges (23 atoms, 252 k-points, spin-polarised): 34 s on 16 vCPUs (AMD EPYC)."]}}